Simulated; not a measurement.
{"guest": "F", "face": "NiAl(110)", "about": "F in place of Al, from the face inwards. That bears on whether it gathers at the face of a growing film of NiAl, or is buried in it. The face was cut from the crystal with a = 2.88 Å, with Al and Ni outermost.", "method": "Plane-wave PAW DFT in VASP 6.6.1, with its usual datasets at 450 eV. rev-vdW-DF2 made the structures, from the proposals of the learned potential PET-MAD. RPBE, BEEF-vdW and r²SCAN+rVV10 are single points on those, with all lengths scaled to each one's own lattice. The face is an ideal one, in a small cell with no other defect, and energies are electronic unless they say otherwise. The slab is Al36Ni36, 10.3 Å thick with its lowest 24 atoms held, in a cell of 0.70 nm² by 23.7 Å. Its k-mesh is 3×3 for structures and 4×4 shifted for energies, which are extrapolated from a Gaussian smearing of 0.2 eV, and have a dipole correction. The slab's runs have no spin, and each state was tested for a magnet from one start in rev-vdW-DF2. Against rev-vdW-DF2's, lengths are +1.3% in RPBE, +0.7% in BEEF-vdW, -0.7% in r²SCAN+rVV10. The guest is counted from HF less ½ H2, in the gas, and the atom that it replaces from solid Al, which needn't be in equilibrium with this compound.", "search": "One Al atom was replaced in each of 3 of its planes. At each site, PET-MAD relaxed 32 starts up to 1.5 Å off the site, and DFT the lowest one or two that stayed within 2.4 Å of it and left the other atoms on theirs. Any structure in which whole planes of the film had slid was set aside, even if lower, since these values are for the unfaulted film. The guest may be lower between the atoms, on top of the face, or where a neighbour has filled the site, none of which is sought here, and nor is any barrier.", "known_errors": ["Our check against measurements, mostly quoted ones, had only lone atoms in pure metals, with no halogen and only two on a lattice site. It added the interstitials' zero-point energies. For the deepest H's energy against the enthalpy of solution in the bulk, in 14 cases (H), rev-vdW-DF2 was off by a mean 0.11 eV (24% of their mean size), and by 21% in the changes between them, which met our mark. The first figure is 42% in RPBE, 52% in BEEF-vdW and 23% in r²SCAN+rVV10. For the face's state against the deepest, beside the enthalpy of segregation, in 15 cases (C, S, Si and H), rev-vdW-DF2 was off by a mean 0.29 eV (23% of their mean size), and by 56% in the changes between them, which missed our mark. The first figure is 25% in RPBE, 25% in BEEF-vdW and 30% in r²SCAN+rVV10. Those on a lattice site were off by 0.70 eV (50%) and 0.75 eV (79%), against measurements that we had marked beforehand as weak.", "In random samples, the differences between a case's states and tops moved by a mean 0.01 eV (1% of their mean size) and at most 0.10 eV, in 174 cases, with two more k-points each way in rev-vdW-DF2. Lone atoms' formation energies then moved by a mean 0.01 eV (1% of their mean size) and at most 0.14 eV, in 171 cases. The Bader charges' grid wasn't tested.", "Our DFT code, a second code with its own datasets, differed on the energies between states and tops by a mean 0.02 eV (1% of their mean size) and at most 0.14 eV, in 122 cases, and in r²SCAN+rVV10 by a mean 0.02 eV (1% of their mean size) and at most 0.15 eV, in 122 cases. It didn't repeat the formation energies.", "On lattice sites, a larger slab moved those differences in rev-vdW-DF2 by a mean 0.11 eV (13% of their mean size) and at most 0.53 eV, in 18 cases, and the formation energies by a mean 0.09 eV (5% of their mean size) and at most 0.59 eV, in 20 cases.", "Between the atoms, a larger slab moved those differences in rev-vdW-DF2 by a mean 0.08 eV (4% of their mean size) and at most 0.37 eV, in 9 cases, and the formation energies by a mean 0.05 eV (4% of their mean size) and at most 0.20 eV, in 9 cases.", "With three times the starts, on the same potential, 1 of 119 states and 1 of 15 tops were new or over 0.05 eV lower."], "sites": [{"site_under_the_outermost_atoms_Å": 0.0, "outcome": "No minimum was found with the guest on that site. DFT's starts ended 3 with the guest over 2.4 Å from the site."}, {"site_under_the_outermost_atoms_Å": 2.1, "the_guest_lies": "beside or over the vacancy, rather than in it", "formation_energy_eV": {"rev-vdW-DF2": 3.62, "RPBE": 3.9, "BEEF-vdW": 3.66, "r²SCAN+rVV10": 3.94, "range": "0.32 eV, 8% of their mean size", "signs": "agree"}, "energy_over_that_at_4.2_Å_eV": {"rev-vdW-DF2": 0.19, "RPBE": 0.2, "BEEF-vdW": 0.16, "r²SCAN+rVV10": 0.19, "range": "0.04 eV, 22% of their mean size", "signs": "agree"}, "in_rev-vdW-DF2": {"move_off_the_site_Å": 1.14, "height_over_the_clean_face's_outermost_atoms_Å": -2.77, "nearest_neighbours_Å": {"Al": [1.82], "Ni": [2.22, 2.26]}, "bader_charge_e": -0.87, "largest_move_of_a_film_atom_Å": 0.34, "it_and_its_neighbours_Å": "F 0.00 0.00 -2.77; Al 1.10 0.35 -4.18; Ni 0.73 1.95 -1.98; Ni 1.80 -1.11 -2.00"}}, {"site_under_the_outermost_atoms_Å": 4.2, "the_guest_lies": "beside or over the vacancy, rather than in it", "formation_energy_eV": {"rev-vdW-DF2": 3.42, "RPBE": 3.7, "BEEF-vdW": 3.5, "r²SCAN+rVV10": 3.75, "range": "0.33 eV, 9% of their mean size", "signs": "agree"}, "in_rev-vdW-DF2": {"move_off_the_site_Å": 1.0, "height_over_the_clean_face's_outermost_atoms_Å": -3.39, "nearest_neighbours_Å": {"Al": [1.81]}, "bader_charge_e": -0.88, "largest_move_of_a_film_atom_Å": 0.34, "it_and_its_neighbours_Å": "F 0.00 0.00 -3.39; Al 1.21 0.41 -2.11"}}], "doubts": ["Some of these results are doubtful; see the notes after them."], "notes_on_the_results": {"doubts": ["The state at 2.1 Å isn't the lowest that was found. A structure with one of the film's atoms moved by over 1.5 Å lies 3.20 eV lower, in rev-vdW-DF2 on the structures' mesh, and such structures weren't sought for themselves."]}, "run_times": ["rev-vdW-DF2 single points on a crystal at several volumes in VASP, 2 runs (1 to 2 atoms): 364 to 381 s each on 16 vCPUs (AMD EPYC).", "RPBE single points on a crystal at several volumes in VASP, 2 runs (1 to 2 atoms): 19 to 28 s each on 16 vCPUs (AMD EPYC).", "BEEF-vdW single points on a crystal at several volumes in VASP, 2 runs (1 to 2 atoms): 347 to 385 s each on 16 vCPUs (AMD EPYC).", "r²SCAN+rVV10 single points on a crystal at several volumes in VASP, 2 runs (1 to 2 atoms): 86 to 100 s each on 16 vCPUs (AMD EPYC).", "a search with the learned potential PET-MAD, 4 runs (72 atoms): 53 to 140 s each on 16 vCPUs (AMD EPYC).", "rev-vdW-DF2 relaxation of a slab in VASP, with the learned potential PET-MAD choosing the steps, 10 runs (72 atoms): 688 to 3,989 s each on 16 vCPUs (AMD EPYC, Intel Xeon).", "rev-vdW-DF2 single point on a slab in VASP, with Bader's charges by critic2, 4 runs (72 atoms): 373 to 632 s each on 16 vCPUs (AMD EPYC, Intel Xeon).", "RPBE, BEEF-vdW and r²SCAN+rVV10 single points on a slab in VASP, 3 runs (72 atoms): 2,386 to 3,972 s each on 16 vCPUs (AMD EPYC).", "rev-vdW-DF2 test for spin in VASP, 3 runs (72 atoms): 1,270 to 4,075 s each on 16 vCPUs (AMD EPYC).", "rev-vdW-DF2 relaxation of a molecule, and its single points in four functionals, in VASP, 2 runs (2 atoms): 132 to 278 s each on 16 vCPUs (AMD EPYC, Intel Xeon)."]}